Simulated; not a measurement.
{"formula": "LaY4Te6", "space_group": "Cmcm", "property": "relaxed structure and formation energy", "method": {"name": "r²SCAN+rVV10", "program": "dft"}, "notes": ["A learned potential took the relaxation's first steps, and DFT finished it. No distortion of lower symmetry was looked for, except any that an order of spins or orbitals brings, so the crystal may be unstable against one.", "The values with spin–orbit coupling rest on a further run, with no atom moved. All the others leave it out.", "The hull is built from a list of measured and predicted phases of these elements, in the same method. Most of those were relaxed by a learned potential and then loosely by DFT, which in a few left the potential's cell as it was.", "In our tests the cohesive energies of 22 transition metals missed by 0.4 eV per atom on average, and a compound carries its elements' errors in proportion.", "The states at the Fermi level are averaged over about 0.1 eV.", "A label such as Y1 counts that element's sites, in the structure's order.", "The formation energy is relative to double hcp La, hcp Y (ferromagnetic in r²SCAN+rVV10, unlike the real metal; the moments lower that metal by about 40 meV per Y atom) and trigonal Te.", "Our list of phases has no other structure of this formula, so none was compared."], "values": {"formation_energy_eV_per_atom": -1.682, "energy_above_hull_meV_per_atom": 21, "cohesive_energy_eV_per_atom": 5.01, "band_gap_eV": 0.0, "states_at_fermi_level_per_eV_per_atom": 0.38, "unenhanced_sommerfeld_coefficient_mJ_per_K2_per_mol_of_atoms": 0.89, "density_g_per_cm3": 6.12, "volume_Å3_per_atom": 31.1, "magnetic_order": "none", "formation_energy_with_spin_orbit_eV_per_atom": -1.673, "band_gap_with_spin_orbit_eV": 0.0, "states_at_fermi_level_with_spin_orbit_per_eV_per_atom": 0.38, "dimensions_of_bonding": 3, "is_polar": false, "nearest_neighbours_Å": {"Y–Te": 3.05, "La–Te": 3.21}, "neighbours": {"La": "8 Te (2 at 3.21, 4 at 3.27 and 2 at 3.85 Å)", "Y1": "6 Te (2 at 3.05 and 4 at 3.06 Å) [YTe₆ octahedron, angles 87 to 94°]", "Y2": "6 Te at 3.05 to 3.12 Å [YTe₆ octahedron, angles 83 to 98°]", "Te1": "6 Y (2 at 3.05 and 4 at 3.09 Å)", "Te2": "2 Y at 3.05 Å and 2 La at 3.21 Å", "Te3": "5 Y (2 at 3.05, 2 at 3.06 and 1 at 3.12 Å) and 1 La at 3.85 Å", "Te4": "3 Y (2 at 3.06 and 1 at 3.11 Å) and 2 La at 3.27 Å"}, "lowest_mixture_of_other_formulas": [{"formula": "Y5Te6", "space_group": "C2/m", "share_of_atoms": 0.8, "formation_energy_eV_per_atom": -1.663, "structure_is_from": "Alexandria"}, {"formula": "LaTe", "space_group": "Fm-3m", "share_of_atoms": 0.109, "formation_energy_eV_per_atom": -1.842, "structure_is_from": "the Materials Project"}, {"formula": "La2Te3", "space_group": "Pnma", "share_of_atoms": 0.091, "formation_energy_eV_per_atom": -1.885, "structure_is_by_analogy": true}], "energy_above_that_mixture_meV_per_atom": 21}, "structure": {"cell": {"a": 4.329, "b": 14.229, "c": 22.215}, "sites": [["La", "4c", 0, 0.1562, 0.25], ["Y", "8f", 0, 0.0899, 0.6245], ["Y", "8f", 0, 0.3564, 0.5364], ["Te", "4a", 0, 0, 0], ["Te", "4c", 0, 0.8231, 0.25], ["Te", "8f", 0, 0.2669, 0.092], ["Te", "8f", 0, 0.4497, 0.6629]], "relaxed_in": "r²SCAN+rVV10", "before_relaxation": {"source": "a calculated one from the Alexandria database", "space_group": "Cmcm", "cell": {"a": 4.347, "b": 14.312, "c": 22.306}, "sites": [["La", "4c", 0, 0.1554, 0.25], ["Y", "8f", 0, 0.0906, 0.6241], ["Y", "8f", 0, 0.3554, 0.5352], ["Te", "4a", 0, 0, 0], ["Te", "4c", 0, 0.8213, 0.25], ["Te", "8f", 0, 0.2652, 0.0935], ["Te", "8f", 0, 0.4497, 0.6625]]}}, "notes_on_the_results": {"notes": ["Through its 8 Te, La shares faces with 2 La, edges with 10 Y, and corners with 6 Y. Through its 6 Te, Y1 shares edges with 3 La and 7 Y, and corners with 2 La and 4 Y (Y–Te–Y 132 to 180°). Through its 6 Te, Y2 shares edges with 2 La and 10 Y, and corners with 1 La and 4 Y (Y–Te–Y 169 to 180°).", "The relaxed crystal is itself among the listed phases, one from Alexandria.", "No lower state came from starting with parallel or opposed spins."], "on_the_method": {"known_error": "On compounds with a large volume per atom in our tests, it missed measured formation enthalpies by 0.06 eV per atom and volumes by 1.7% on average. Its competing phases and elements may have used any of our builds. Put on one zero, their energies agreed within 0.13 meV per atom in nine of ten, but about one magnetic run in fifty ended in another state."}}, "run_times": {"relaxation_and_ground_state": ["The learned potential PET-MAD, first guess at the structure, which DFT may not use (22 atoms): 13 s on 4 vCPUs (AMD EPYC).", "r²SCAN+rVV10 single point, 13 runs: from 9 s (22 atoms, 48 k-points, spin-polarised, light settings) to 35 s (44 atoms, 24 k-points, spin-polarised, light settings) on 16 vCPUs, summing to 4.3 min.", "r²SCAN+rVV10 relaxation (22 atoms, 54 k-points, 5 steps): 75 s on 16 vCPUs (Intel Xeon).", "r²SCAN+rVV10 single point with band energies (22 atoms, 96 k-points, bands at 86 k-points): 40 s on 16 vCPUs (AMD EPYC).", "r²SCAN+rVV10 single point with density of states (22 atoms, 40 k-points, 320-point k-mesh for the density of states): 25 s on 16 vCPUs (Intel Xeon).", "r²SCAN+rVV10+SOC single point with density of states (22 atoms, 40 k-points, 320-point k-mesh for the density of states): 2.1 min on 16 vCPUs (AMD EPYC).", "Together these used 2.4 vCPU-hours."]}}